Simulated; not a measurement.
{"property": "hyperfine couplings of a paramagnetic defect, as ESR and ENDOR would see them", "host": "hexagonal La₂O₃", "formula": "La2O3", "defect": "F on a site of O next to a vacancy of O", "symbol": "F_O–v_O", "charge": -2, "spin_S": "3/2", "lies_on": "site 1 of O's 2 kinds (6 La at a mean 2.73 Å in the crystal) and site 2 of O's 2 kinds (4 La at a mean 2.39 Å in the crystal)", "method": "Every coupling is calculated by DFT, and not measured, in the plane-wave PAW program VASP 6.6.1 (a patched build), with the tensors as in Szász, Hornos, Marsman and Gali (Phys. Rev. B 88, 075202). Each is under its method's name: the screened hybrid HSE06; DD-PBE0, an unscreened hybrid with a share of 1/ε∞ = 0.225 of exact exchange (with ε∞ from r²SCAN in our DFT code); the meta-GGA r²SCAN; or the GGA PBEsol. With less exact exchange a trapped carrier tends to spread further. The cell has 120 sites, on r²SCAN's lattice from our DFT code, with the Γ point alone, a cutoff of 400 eV and the PAW files F, La_GW and O. The starting structure and the spin came from an earlier search over sites, shapes and spins, in r²SCAN and HSE06 in our DFT code. HSE06 relaxed it at that spin, aiming at forces under 0.05 eV/Å. Each method was then made self-consistent at that one structure and spin, from HSE06's orbitals. The contact term includes VASP's perturbative term for the core's polarisation at F and O, which VASP finds with a GGA's potential in every method. It leaves out the frozen core's polarisation at La. No quadrupole coupling is given for La, as the field gradient there depends too much on the PAW file or on spin–orbit coupling. No zero-field splitting is given, since this method can't give one for spins on heavier atoms or on separate anions. The calculation is scalar-relativistic, with no spin–orbit coupling, and so has no g shift and no orbital term. It has no vibrations either. Nuclear spins, moments and abundances are from EasySpin's table, after Stone (IAEA INDC(NDS)-0658 and 0650).", "lab_check": "Couplings of a host's own d metal, or of a guest like it, with spin in its d shell are hardly checked, and may be as poor as those of other transition metals. For transition-metal guests' own nuclei, the method missed its check against 28 measured couplings: HSE06's median error in a coupling's size was 39%, with 8 within 30%. DD-PBE0's was 39%, r²SCAN's 51% and PBEsol's 48%. Even the 16 d³ and d⁵ ions of V to Fe, which have little orbital moment, were all too small in size in HSE06, by 30 to 57%. The 5 d⁷ and d⁸ ions of Co, Ni and Cu, whose orbital term is left out, were all too large, by 15 to 216%. For nuclei other than transition-metal guests' own, the method passed its check against 73 measured couplings of 45 centres: HSE06's median error in a coupling's size was 7%, with 65 within 30%. DD-PBE0's was 7%, r²SCAN's 10% and PBEsol's 19%. HSE06's median error in 16 measured quadrupole couplings' sizes was 8%, and 58 of 71 centres had the point group of their source's model. Signs weren't checked, and many of the measured values were read from abstracts or from others' tables. Another 8 measured centres have no finished calculation.", "known_error": "In tests in HSE06 on a few centres, the largest coupling of the atom with the most spin changed by up to 7% in a cell twice as large (5 centres, in SiC, AlN, Si₃N₄ and HfO₂), by up to 3% with a higher cutoff and finer grids (9 centres), and by under 1% when relaxed further (10). In the first two of those tests, weaker couplings changed by up to 11% and 6%. All of those were at the Γ point. For five more centres in smaller cells of InGaZnO₄, In₂O₃ and ZnO, three of them at a mean-value point, the higher cutoff and finer grids changed none by over 4%. In narrower gaps the spin reaches further, and the errors are larger: for Se⁺ in Si, in PBEsol, 512 sites on a mesh changed the nearest Si's coupling by about 20%, and a weaker one by over a factor of two. Each PAW file was tested on a few small radicals or free ions, against all-electron X2C in PySCF in the same functional, with the coupling's operator by our own code. Each isotope below has VASP's error in a for the worst test with s-like spin, and for the worst with pure p or d spin, whose a comes from polarisation alone, where there was such a test. Those errors are percentages of the all-electron HSE06 value, and a positive one lies on the side away from zero. With p or d spin, much of r²SCAN's and PBEsol's difference from HSE06 in a is this error in the core's treatment, so b and the atoms' spins compare the functionals more fairly. The field gradients weren't tested in that way. Quadrupole couplings of B, Zn, Ga, Ge and In may be somewhat off. Searching 61 defects again, with three times the random moves, found a lower state at 7 of their 183 stable charges (4%).", "definitions": "Couplings are for H = S·A·I, with the state's whole spin S, and include the sign of the isotope's magnetic moment. The isotropic part a is the contact term. The axial part b is half of the dipolar principal value of largest size, so an axial tensor has a + 2b along its axis and a − b across it. At g = 2, 28.0 MHz splits a line by 1 mT. Vzz is the electric field gradient's principal value of largest size, and η is |Vxx − Vyy|/|Vzz|. In the methods other than HSE06, b and Vzz are from the principal values whose axes lie nearest to HSE06's. An atom's spin is the net spin, in electrons, of all the space that is nearer to it than to any other atom, so a vacancy's is shared among its neighbours. The parts by angular momentum are those within its PAW sphere, which misses much of a diffuse orbital and can take in some of a neighbour's. Places are in Å from the defect's middle. They and the axes are in the Cartesian frame of the primitive cell below. A small v is a vacancy.", "notes": ["Another state, with S = 1/2, was relaxed too, and in HSE06 lies 0.07 eV above this one, which is too close to tell which is the ground state.", "Spin lies in the d shell of La. Except in high-spin d⁵ and octahedral d³, the missing orbital term can change its couplings by up to a factor of three, or even their sign."], "structure_in_HSE06": {"in_words": "One F lies on a 6-fold site of O, with 6 La at 2.64 to 2.96 Å and 5 O at 2.97 to 3.10 Å. A 4-fold site of O is empty, 3.30 Å from the F.", "atoms_as_element_x_y_z_spin": ["F 0.00 -1.24 1.10 0.08", "La 0.00 3.41 -0.54 0.36", "La 1.93 0.18 -0.57 0.38", "La -1.93 0.18 -0.57 0.38", "La 0.00 1.24 -3.53 0.19", "La 0.00 -3.33 -0.51 0.03", "La 2.04 -2.22 2.61 0.00", "La -2.04 -2.23 2.61 0.00", "La 0.00 1.35 2.53 0.17", "O 0.00 -3.27 3.25 0.00", "O 2.05 0.07 -3.00 0.12", "O -2.05 0.07 -3.00 0.12", "O 0.00 3.59 -3.02 0.12", "O 1.98 -2.17 -1.05 0.06", "O -1.99 -2.17 -1.05 0.06", "O 1.92 0.08 3.15 0.00", "O -1.92 0.08 3.15 0.00", "O 2.05 2.46 1.12 0.06", "O -2.06 2.46 1.12 0.06", "O 1.96 -4.43 1.10 0.00", "O -1.97 -4.43 1.10 0.00"]}, "spin_on_all_atoms_by_element": {"HSE06": {"F": 0.08, "La": 1.89, "O": 1.03}, "DD-PBE0": {"F": 0.08, "La": 1.89, "O": 1.03}, "r²SCAN": {"F": 0.07, "La": 1.93, "O": 1.0}, "PBEsol": {"F": 0.06, "La": 1.97, "O": 0.96}}, "isotopes": {"¹⁹F": {"I": "1/2", "γ/2π_MHz/T": 40.078, "natural_abundance_percent": 100.0, "tests_on_radicals": {"with s-like spin": {"all_electron_a_in_HSE06_MHz": 999, "VASP's_error_percent": {"HSE06": -1, "r²SCAN": 7, "PBEsol": 0}}, "with pure p spin": {"all_electron_a_in_HSE06_MHz": 153, "VASP's_error_percent": {"HSE06": 32, "r²SCAN": 205, "PBEsol": 59}}, "VASP's_error_in_b_in_HSE06_percent": 1}}, "¹³⁹La": {"I": "7/2", "γ/2π_MHz/T": 6.061, "Q_barn": 0.2, "natural_abundance_percent": 99.91, "tests_on_radicals": {"with pure d spin": "none", "with s-like spin": {"all_electron_a_in_HSE06_MHz": 2920, "VASP's_error_percent": {"HSE06": -8, "r²SCAN": -11, "PBEsol": -17}}, "VASP's_error_in_b_in_HSE06_percent": -2}}, "¹⁷O": {"I": "5/2", "γ/2π_MHz/T": -5.774, "Q_barn": -0.0256, "natural_abundance_percent": 0.038, "tests_on_radicals": {"with s-like spin": {"all_electron_a_in_HSE06_MHz": -275, "VASP's_error_percent": {"HSE06": 3, "r²SCAN": 15, "PBEsol": 6}}, "with pure p spin": {"all_electron_a_in_HSE06_MHz": -58.8, "VASP's_error_percent": {"HSE06": 5, "r²SCAN": 69, "PBEsol": 19}}, "VASP's_error_in_b_in_HSE06_percent": 2}}}, "about_the_shells": "No symmetry was imposed on the runs. The approximate point group has those of the crystal's operations that keep the nearby atoms within 0.07 Å (0.2 Å in a flexible network, if its bonds match), and the main spins and their couplings within 15%, in HSE06 or on a mesh if one was run. Spins and tensors are averaged over it, since the supercell and its k-point often have less symmetry than the defect. Where they split like nuclei by more than that, the group found is too low. A shell is the nuclei of one element that lie about as far from the defect's middle and whose principal values match within about 5% of the largest, by symmetry or by chance. Its values are their mean, and its place, neighbours and axis are those of one of them. Only the defect's own atoms, those with the most spin and the most strongly coupled are given, and none that lies nearly as close to the defect's image in the next cell. The values are for one frozen structure, whose spin can be gathered on fewer atoms than ESR finds. A real centre that hops or tunnels between like distortions shows their average, and one on another of the host's sites may differ.", "approximate_point_group": "Cs", "shells": [{"nucleus": "¹⁹F", "count": 1, "role": "the defect's own", "place_Å": "0.00 -1.24 1.10", "from_the_nearest_atom_with_the_most_spin_Å": 2.91, "neighbours": "6 La at 2.64 to 2.96 Å and 1 O at 2.97 Å", "spin_on_each_atom": {"HSE06": 0.079, "DD-PBE0": 0.078, "r²SCAN": 0.072, "PBEsol": 0.064}, "spin_in_its_sphere_in_HSE06": {"s": 0.001, "p": 0.004}, "isotropic_a_MHz": {"HSE06": 27.0, "DD-PBE0": 26.5, "r²SCAN": 25.8, "PBEsol": 15.3}, "core's_part_of_a_in_HSE06_MHz": -2.14, "axial_b_MHz": {"HSE06": 3.49, "DD-PBE0": 3.45, "r²SCAN": 3.86, "PBEsol": 2.2}, "principal_values_in_HSE06_MHz": [34.0, 25.0, 22.0], "axis_of_b_in_HSE06": "0.00 0.98 -0.21"}, {"nucleus": "¹³⁹La", "count": 1, "place_Å": "0.00 1.35 2.53", "from_the_nearest_atom_with_the_most_spin_Å": 3.83, "neighbours": "6 O at 2.31 to 2.73 Å and 1 F at 2.96 Å", "spin_on_each_atom": {"HSE06": 0.165, "DD-PBE0": 0.164, "r²SCAN": 0.172, "PBEsol": 0.151}, "spin_in_its_sphere_in_HSE06": {"s": 0.005, "p": 0.011, "d": 0.042, "f": 0.016}, "isotropic_a_MHz": {"HSE06": 81.0, "DD-PBE0": 79.8, "r²SCAN": 81.4, "PBEsol": 65.8}, "axial_b_MHz": {"HSE06": 8.66, "DD-PBE0": 8.73, "r²SCAN": 8.07, "PBEsol": 7.4}, "principal_values_in_HSE06_MHz": [98.3, 72.4, 72.3], "axis_of_b_in_HSE06": "0.00 0.20 0.98"}, {"nucleus": "¹³⁹La", "count": 2, "role": "the one with the most spin in HSE06", "place_Å": "1.93 0.18 -0.57", "neighbours": "5 O at 2.35 to 3.02 Å and 1 F at 2.91 Å", "spin_on_each_atom": {"HSE06": 0.384, "DD-PBE0": 0.382, "r²SCAN": 0.39, "PBEsol": 0.363}, "spin_in_its_sphere_in_HSE06": {"s": 0.005, "p": 0.016, "d": 0.133, "f": 0.021}, "isotropic_a_MHz": {"HSE06": 46.5, "DD-PBE0": 44.4, "r²SCAN": 73.5, "PBEsol": 37.1}, "axial_b_MHz": {"HSE06": 2.78, "DD-PBE0": 2.77, "r²SCAN": 3.29, "PBEsol": 2.5}, "principal_values_in_HSE06_MHz": [52.0, 46.1, 41.3]}, {"nucleus": "¹³⁹La", "count": 1, "place_Å": "0.00 3.41 -0.54", "from_the_nearest_atom_with_the_most_spin_Å": 3.76, "neighbours": "6 O at 2.40 to 3.05 Å", "spin_on_each_atom": {"HSE06": 0.36, "DD-PBE0": 0.358, "r²SCAN": 0.365, "PBEsol": 0.359}, "spin_in_its_sphere_in_HSE06": {"s": 0.004, "p": 0.015, "d": 0.124, "f": 0.019}, "isotropic_a_MHz": {"HSE06": 33.2, "DD-PBE0": 31.6, "r²SCAN": 55.7, "PBEsol": 34.9}, "axial_b_MHz": {"HSE06": -2.57, "DD-PBE0": -2.61, "r²SCAN": -2.62, "PBEsol": -2.51}, "principal_values_in_HSE06_MHz": [37.8, 33.7, 28.0]}, {"nucleus": "¹³⁹La", "count": 1, "place_Å": "0.00 1.24 -3.53", "from_the_nearest_atom_with_the_most_spin_Å": 3.69, "neighbours": "6 O at 2.41 to 2.86 Å", "spin_on_each_atom": {"HSE06": 0.194, "DD-PBE0": 0.195, "r²SCAN": 0.171, "PBEsol": 0.22}, "spin_in_its_sphere_in_HSE06": {"p": 0.008, "d": 0.075, "f": 0.011}, "isotropic_a_MHz": {"HSE06": -19.4, "DD-PBE0": -19.3, "r²SCAN": -19.8, "PBEsol": 0.44}, "axial_b_MHz": {"HSE06": 0.76, "DD-PBE0": 0.71, "r²SCAN": 1.14, "PBEsol": 0.67}, "principal_values_in_HSE06_MHz": [-20.3, -20.1, -17.9], "axis_of_b_in_HSE06": "0.00 0.03 1.00"}, {"nucleus": "¹⁷O", "count": 1, "place_Å": "0.00 1.27 4.99", "from_the_nearest_atom_with_the_most_spin_Å": 5.98, "neighbours": "4 La at 2.35 to 2.46 Å", "spin_on_each_atom": {"HSE06": 0.008, "DD-PBE0": 0.008, "r²SCAN": 0.007, "PBEsol": 0.006}, "spin_in_its_sphere_in_HSE06": {"s": 0.001, "p": 0.003}, "isotropic_a_MHz": {"HSE06": -2.63, "DD-PBE0": -2.58, "r²SCAN": -2.52, "PBEsol": -1.87}, "core's_part_of_a_in_HSE06_MHz": 0.14, "axial_b_MHz": {"HSE06": -0.26, "DD-PBE0": -0.26, "r²SCAN": -0.23, "PBEsol": -0.17}, "principal_values_in_HSE06_MHz": [-3.16, -2.38, -2.35], "axis_of_b_in_HSE06": "0.00 -0.23 0.97", "quadrupole_coupling_eQVzz/h_MHz": {"HSE06": -0.43, "DD-PBE0": -0.44, "r²SCAN": -0.43, "PBEsol": -0.53}, "η_in_HSE06": 0.61}, {"nucleus": "¹⁷O", "count": 1, "place_Å": "0.00 3.59 -3.02", "from_the_nearest_atom_with_the_most_spin_Å": 4.63, "neighbours": "4 La at 2.30 to 2.48 Å", "spin_on_each_atom": {"HSE06": 0.122, "DD-PBE0": 0.123, "r²SCAN": 0.117, "PBEsol": 0.111}, "spin_in_its_sphere_in_HSE06": {"s": 0.001, "p": 0.024}, "isotropic_a_MHz": {"HSE06": -1.22, "DD-PBE0": -1.17, "r²SCAN": -2.55, "PBEsol": -0.16}, "core's_part_of_a_in_HSE06_MHz": 1.46, "axial_b_MHz": {"HSE06": 1.08, "DD-PBE0": 1.09, "r²SCAN": 1.1, "PBEsol": 0.91}, "principal_values_in_HSE06_MHz": [-2.93, -1.68, 0.94], "axis_of_b_in_HSE06": "0.00 0.55 0.83", "quadrupole_coupling_eQVzz/h_MHz": {"HSE06": -1.27, "DD-PBE0": -1.28, "r²SCAN": -1.2, "PBEsol": -1.2}, "η_in_HSE06": 0.83}, {"nucleus": "¹⁷O", "count": 2, "place_Å": "2.05 0.07 -3.00", "from_the_nearest_atom_with_the_most_spin_Å": 2.43, "neighbours": "4 La at 2.30 to 2.43 Å", "spin_on_each_atom": {"HSE06": 0.124, "DD-PBE0": 0.124, "r²SCAN": 0.117, "PBEsol": 0.109}, "spin_in_its_sphere_in_HSE06": {"s": 0.001, "p": 0.023}, "isotropic_a_MHz": {"HSE06": -1.11, "DD-PBE0": -1.06, "r²SCAN": -2.42, "PBEsol": -0.1}, "core's_part_of_a_in_HSE06_MHz": 1.42, "axial_b_MHz": {"HSE06": 1.04, "DD-PBE0": 1.04, "r²SCAN": 1.05, "PBEsol": 0.85}, "principal_values_in_HSE06_MHz": [-2.92, -1.37, 0.96], "axis_of_b_in_HSE06": "0.42 -0.22 0.88", "quadrupole_coupling_eQVzz/h_MHz": {"HSE06": -1.21, "DD-PBE0": -1.22, "r²SCAN": -1.15, "PBEsol": -1.11}, "η_in_HSE06": 0.87}], "agreement_between_methods": {"about": "Each is against HSE06. The overlap is 1 − Σ|s − s′|/Σ(|s| + |s′|) over all atoms, and is 1 where their spins are the same. The counts and the mean are over the shells above that have a principal value of 5 MHz or more in HSE06, and the mean is of the changes' sizes, in the principal value whose axis lies nearest to that of HSE06's largest. DD-PBE0 has nearly HSE06's share of exact exchange in this host, so their agreement is little test.", "DD-PBE0": {"overlap_of_the_atoms'_spins": 1.0, "shells_with_the_same_sign_of_a": "5 of 5", "same_strongest_shell": true, "mean_change_in_the_largest_principal_value_percent": 2}, "r²SCAN": {"overlap_of_the_atoms'_spins": 0.97, "shells_with_the_same_sign_of_a": "5 of 5", "same_strongest_shell": true, "mean_change_in_the_largest_principal_value_percent": 24}, "PBEsol": {"overlap_of_the_atoms'_spins": 0.94, "shells_with_the_same_sign_of_a": "4 of 5", "same_strongest_shell": true, "mean_change_in_the_largest_principal_value_percent": 37}}, "host_crystal": {"space_group": "P-3m1", "primitive_cell_Å": ["3.9352 0.0000 0.0000", "-1.9676 3.4080 0.0000", "0.0000 0.0000 6.1270"], "supercell_matrix": [[2, 4, 0], [2, -2, 0], [-1, -2, -2]], "nearest_image_Å": 13.6}, "run_times": ["a rough start in PBEsol or PBEsol+U, an HSE06 relaxation, and the couplings in HSE06 and then in the three other methods, in VASP (119 atoms): 13,338 s on 16 vCPUs (AMD EPYC).", "a rough start in PBEsol or PBEsol+U and an HSE06 relaxation of the other state, in VASP (119 atoms): 6,619 s on 16 vCPUs (AMD EPYC)."]}